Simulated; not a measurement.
{"formula": "GaCrMoO6", "space_group": "P4_2nm", "property": "magnetocrystalline anisotropy and orbital moments", "method": {"name": "r²SCAN with spin–orbit coupling, in the projected form, by second variation, without the spins' canting", "program": "dft", "known_error": "On insulators with first-row d³ or high-spin d⁵ ions in our tests, it missed the measured anisotropy by up to 0.35 meV per magnetic atom. On eight of those in the DFT code, second variation missed by up to 0.13 meV, which was half of that crystal's measured value, and gave the wrong sign for one with a tiny anisotropy. r²SCAN has no unique form for spins that can tilt. On 60 random magnets with small cells, in the DFT code but with older PAW data and coarser k-meshes, the spin–orbit part in its multicollinear form, which we trust less, differed from the projected form's by a median of 21%, and had the other sign for 6."}, "notes": ["Spin–orbit coupling is added to the collinear state by second variation. In r²SCAN the spin moments within atomic spheres are Cr ±2.33 μB. This calculation leaves out the U, so its moments and gap differ from the ground state's. Without spin–orbit coupling, and on a rough k-mesh, the gap is about 0.9 eV.", "The anisotropy is for 0 K, and includes the dipolar energy. We haven't tested the orbital moments against measurements.", "The remaining notes are on the crystal's structure and ground state.", "In our tests on oxides, the gap in r²SCAN with a U missed measured ones by 0.5 eV on average, and was about as often too wide as too narrow.", "r²SCAN+U can choose the wrong magnetic order, or give one to a crystal that really has none."], "caution": "Some of these results are doubtful; see the notes after them.", "structure": {"cell": {"a": 4.579, "c": 8.869}, "sites": [["Ga", "2a", 0, 0, 0], ["Cr", "2a", 0, 0, 0.3293], ["Mo", "2a", 0, 0, 0.6635], ["O", "4c", 0.1948, 0.1948, 0.8256], ["O", "4c", 0.1956, 0.1956, 0.5043], ["O", "4c", 0.2001, 0.2001, 0.1641]], "relaxed_in": "r²SCAN+U (U = 1 eV on Cr and 2.7 eV on Mo)", "starting_structure": "a calculated one from the Alexandria database"}, "values": {"anisotropy_constant_MJ_per_m3": -0.045, "anisotropy_energy_meV_per_magnetic_atom": -0.026, "easy_plane_at_right_angles_to": "c", "direction_is_clear_of_the_known_error": false, "orbital_moments_μB": {"spins along c": {"Cr": -0.024}, "spins along a": {"Cr": -0.026}}}, "ground_state": {"method": "r²SCAN+U", "program": "dft", "energy_above_hull_meV_per_atom": 45, "magnetic_order": "antiferromagnetic"}, "notes_on_the_results": {"notes": ["In the calculated order, spins are opposed in all of the Cr–Cr pairs at 4.58 Å and in half at 5.49 Å. The real crystal's pattern can be another.", "The spins come out lying in the plane at right angles to c. Along c they cost 0.0262 meV per magnetic atom more, so K = −0.045 MJ/m³. K is less than semilocal functionals usually miss by in an insulator, so which direction is easier isn't settled.", "In meV per magnetic atom, the energy along a less that along c is made of −0.0362 from spin–orbit coupling in second variation and +0.0100 from the dipolar fields between the atoms (without a sample's shape). Half the change in each element's spin–orbit energy is Ga +0.0007, Cr −0.0305, Mo −0.0046, O −0.0014. That splits what two elements cause together equally between them, and would add up to the first part if second order were exact.", "Orbital moments are means over a site's atoms, projected on orthogonalised (Löwdin) atomic orbitals, in second variation, and positive where parallel to the atom's spin.", "The dipolar part is summed over the spin density of the run without spin–orbit coupling. It leaves out each atom's field on itself, taking an atom to be all the points that lie nearest to it. With touching spheres as the atoms, it would be +0.0056 meV per magnetic atom, in place of +0.0100.", "In its projected form, r²SCAN sees the spin density only along the direction that is being tested, so a tilt of the spins away from that direction has no exchange field. Symmetry lets the spins cant when they lie along some of these directions. The projected form leaves out the energy of that canting, which can exceed the whole anisotropy, and reverse its sign. Second variation in the multicollinear form, which includes canting but can also give an ion a false anisotropy, above all one of spin ½, would make the whole energy along a less that along c −0.0206 meV per magnetic atom, in place of −0.0262.", "The finest k-mesh has 600 points, with a smearing of 0.05 eV. The directions are compared by their free energies at that smearing. The PAW data and the cutoff, of 594 eV, are the defaults of the DFT code."]}, "run_times": {"this_property": ["r²SCAN single point, 2 runs (36 atoms, spin-polarised): 14 s (32 k-points) and 19 s (75 k-points) on 8 vCPUs (Intel Xeon).", "NumPy and SciPy, dipolar sum over the spin density: 15 s on 8 vCPUs (Intel Xeon).", "r²SCAN single point with force-theorem magnetic anisotropy, continued from the converged state, 2 runs (36 atoms, 75 k-points, 600-point k-mesh for the non-self-consistent bands, spin-polarised): 4.5 to 5.5 min each on 8 vCPUs (Intel Xeon).", "Together these used 86 vCPU-minutes."]}}